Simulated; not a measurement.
{"formula": "AgCu2F5", "space_group": "Cmcm", "property": "relaxed structure and formation energy", "method": {"name": "r²SCAN", "program": "dft", "known_error": "On oxides and halides in our tests, it missed measured formation enthalpies by 0.07 eV per atom and volumes by 1% on average. Its competing phases and elements may have used any of our builds. Put on one zero, their energies agreed within 0.13 meV per atom in nine of ten, but about one magnetic run in fifty ended in another state."}, "notes": ["The hull is built from a list of measured and predicted phases of these elements, in the same method. Most of those were relaxed by a learned potential and then loosely by DFT, which in a few left the potential's cell as it was.", "In our tests the cohesive energies of 22 transition metals missed by 0.4 eV per atom on average, and a compound carries its elements' errors in proportion.", "A label such as F1 counts that element's sites, in the structure's order.", "The formation energy is relative to fcc Ag, fcc Cu and F₂ molecules.", "Our list of phases has no other structure of this formula, so none was compared.", "Its gap is called direct or indirect in the zone of the magnetic cell, which is twice as large as the crystal's primitive cell and folds its bands.", "r²SCAN can choose the wrong magnetic order, or give one to a crystal that really has none."], "caution": "Some of these results are doubtful; see the notes after them.", "structure": {"cell": {"a": 3.806, "b": 10.816, "c": 9.932}, "sites": [["Ag", "4c", 0.5, 0.0788, 0.25], ["Cu", "8f", 0, 0.1365, 0.567], ["F", "4c", 0, 0.8124, 0.25], ["F", "8f", 0, 0.0717, 0.1093], ["F", "8f", 0, 0.3449, 0.0559]], "relaxed_in": "r²SCAN", "before_relaxation": {"source": "a calculated one from the Alexandria database", "space_group": "Cmcm", "cell": {"a": 3.761, "b": 11.957, "c": 10.804}, "sites": [["Ag", "4c", 0, 0.1982, 0.25], ["Cu", "8f", 0, 0.1139, 0.575], ["F", "4c", 0, 0.8381, 0.25], ["F", "8f", 0, 0.0692, 0.0955], ["F", "8f", 0, 0.3393, 0.0704]]}}, "values": {"formation_energy_eV_per_atom": -1.636, "energy_above_hull_meV_per_atom": 38, "cohesive_energy_eV_per_atom": 3.52, "band_gap_eV": 0.76, "gap_is_direct": true, "least_direct_gap_eV": 0.76, "density_g_per_cm3": 5.36, "volume_Å3_per_atom": 12.78, "magnetic_order": "antiferromagnetic", "kind_of_order_is_decided_in_this_method": true, "net_moment_μB_per_formula_unit": 0.0, "dimensions_of_bonding": 3, "is_polar": false, "nearest_neighbours_Å": {"Cu–F": 1.89, "Ag–F": 2.36}, "neighbours": {"Ag": "5 F (4 at 2.36 and 1 at 2.53 Å) [distorted AgF₅ square pyramid]", "Cu": "6 F (4 at 1.89 to 1.92 and 2 at 2.29 to 2.56 Å) [CuF₆ octahedron, uneven bonds, angles 79 to 102°]", "F1": "2 Cu at 1.90 Å (146° apart) and 1 Ag at 2.53 Å", "F2": "2 Cu at 1.89 and 2.29 Å and 2 Ag at 2.36 Å", "F3": "3 Cu (2 at 1.92 and 1 at 2.56 Å, the nearest two 166° apart)"}, "shortest_distances_of_other_pairs_Å": {"Cu–Cu": 3.24, "Ag–Cu": 3.51, "Ag–Ag": 3.81}, "lowest_mixture_of_other_formulas": [{"formula": "AgCuF3", "space_group": "P-1", "share_of_atoms": 0.625, "formation_energy_eV_per_atom": -1.578, "structure_is_from": "the Materials Project"}, {"formula": "CuF2", "space_group": "P2_1/c", "share_of_atoms": 0.375, "formation_energy_eV_per_atom": -1.833, "structure_is_from": "the Materials Project"}], "energy_above_that_mixture_meV_per_atom": 38}, "notes_on_the_results": {"notes": ["DFT reaches this structure both by itself and after a learned potential has taken the relaxation's first steps. No distortion of lower symmetry was looked for, except any that an order of spins or orbitals brings, so the crystal may be unstable against one.", "The crystal's relaxation moved far from the starting structure.", "Through its 5 F, Ag shares edges with 2 Ag, and corners with 10 Cu. Through its 6 F, Cu shares edges with 3 Cu, and corners with 5 Ag and 3 Cu (Cu–F–Cu 146 to 166°).", "The strongest bonds, judged by their lengths, form a three-dimensional network, which would be layers without the Cu–F bonds of 2.29 Å or more.", "Without a U, the gap in r²SCAN of a compound with moments on an open d shell can be several times too narrow."]}, "run_times": {"relaxation_and_ground_state": ["The learned potential PET-MAD, first guess at the structure, which DFT may not use (16 atoms): 14 s on 4 vCPUs (AMD EPYC).", "r²SCAN single point, 7 runs (16 atoms): from 10 s (80 k-points, light settings) to 23 s (80 k-points, spin-polarised, light settings) on 4 vCPUs (AMD EPYC), summing to 2.2 min.", "r²SCAN single point, 29 runs (spin-polarised): from 8 s (16 atoms, 80 k-points, light settings) to 35 s (32 atoms, 96 k-points, light settings) on 16 vCPUs (AMD EPYC), summing to 8.0 min.", "r²SCAN relaxation, 13 runs (spin-polarised): from 9 s (16 atoms, 80 k-points, 2 steps) to 1.8 min (32 atoms, 108 k-points, 9 steps) on 16 vCPUs (AMD EPYC), summing to 8.4 min.", "r²SCAN single point with band energies, 2 runs (32 atoms, 108 k-points, spin-polarised): 61 s (bands at 39 k-points) and 75 s (bands at 123 k-points) on 16 vCPUs (AMD EPYC).", "Together these used 5.1 vCPU-hours."]}}